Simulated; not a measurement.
{"formula": "Co4Ga3Al", "space_group": "P4/mmm", "property": "altermagnetism and spin splitting", "method": {"name": "r²SCAN", "program": "dft", "known_error": "Its classing of a given order agreed with a second analysis for all 137 antiferromagnets in our tests, so it is as sure as the calculated order and structure."}, "notes": ["The remaining notes are on the crystal's structure and ground state.", "r²SCAN can give a metal moments that are too large, or that the real one lacks, and can choose the wrong order."], "structure": {"cell": {"a": 2.872, "c": 11.195}, "sites": [["Co", "2g", 0, 0, 0.1257], ["Co", "2g", 0, 0, 0.3747], ["Ga", "1c", 0.5, 0.5, 0], ["Ga", "2h", 0.5, 0.5, 0.2513], ["Al", "1d", 0.5, 0.5, 0.5]], "relaxed_in": "r²SCAN", "starting_structure": "a calculated one from the Alexandria database"}, "values": {"is_altermagnet": false, "largest_spin_moment_within_a_sphere_μB": 0.71}, "ground_state": {"method": "r²SCAN", "program": "dft", "energy_above_hull_meV_per_atom": 0, "magnetic_order": "antiferromagnetic"}, "notes_on_the_results": {"notes": ["In the calculated order, spins are opposed in all of the Co1–Co2 pairs at 2.79 Å and in all of the Co2–Co2 pairs at 2.80 Å. An element's sites are numbered as they come in the structure. The real crystal's pattern can be another.", "It isn't an altermagnet, since an inversion takes one spin's atoms to the other's, which makes the two spins' bands the same at every k-point. None of the orders that were searched is one."]}}